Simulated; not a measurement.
{"series": "CH3* + O* → CH2* + OH*, on the clean faces of conductors", "what_changes": "the face", "about": "These values are gathered from the members' own records, and the series may have further members that aren't given here. A pair of members is compared in the methods that have both. The methods disagree on it if two put it in opposite orders, each by more than any stated margin, and it's otherwise too close to tell if one is within that margin. Signs are counted likewise. A percentage is null where the mean size is within the margin. Agreement between methods doesn't show that they're right.", "quantities": [{"quantity": "the reaction's energy, in eV", "methods_and_checks": ["Plane-wave PAW DFT. rev-vdW-DF2 made the structures and vibrations, from starts that learned potentials proposed, and r²SCAN+rVV10, optB88-vdW and RPBE are single points on those structures. optB88-vdW is close kin to rev-vdW-DF2, so their agreement shows little, and RPBE has no dispersion, so it binds large fragments too weakly. A star marks what is adsorbed. Each fragment is alone in its cell on a clean face, where a film that grows is crowded and rough. Energies are electronic, with no zero-point energy unless they say so. Against 9 binding energies of H, O and small molecules on Ru, Rh and Ir, derived from measurements, the mean absolute error was 0.33 eV (29% of the mean size) in rev-vdW-DF2, 0.49 (43%) in r²SCAN+rVV10, 0.33 (29%) in optB88-vdW and 0.29 (25%) in RPBE. In rev-vdW-DF2, all of them were too strong. RPBE's error is mostly that of NH₃ and two alkanes, which it binds too weakly or not at all. In rev-vdW-DF2, 7 differences between them of over 0.2 eV (0.61 on average) were 25% off, and 100% had the right sign. So rev-vdW-DF2 missed our pass mark (0.2 eV and 25%, with differences under 50% off and 85% right in sign). Trends between faces are barely tested. No measured case had a halogen, a precursor or a large ligand, or was on Mo or a compound."], "members": [{"member": "Co(0001)", "rev-vdW-DF2": 0.41, "r²SCAN+rVV10": 0.41, "optB88-vdW": 0.43, "RPBE": 0.46}, {"member": "Cu(111)", "rev-vdW-DF2": 0.22, "r²SCAN+rVV10": 0.21, "optB88-vdW": 0.25, "RPBE": 0.3}, {"member": "Ir(100)", "rev-vdW-DF2": -0.43, "r²SCAN+rVV10": -0.47, "optB88-vdW": -0.43, "RPBE": -0.43}, {"member": "Ir(111)", "rev-vdW-DF2": 0.17, "r²SCAN+rVV10": 0.13, "optB88-vdW": 0.25, "RPBE": 0.26}, {"member": "Ir(211)", "rev-vdW-DF2": -0.15, "r²SCAN+rVV10": -0.16, "optB88-vdW": -0.16, "RPBE": -0.13}, {"member": "Mo(110)", "rev-vdW-DF2": 0.88, "r²SCAN+rVV10": 0.85, "optB88-vdW": 0.91, "RPBE": 0.91}, {"member": "Mo(111)", "rev-vdW-DF2": 0.54, "r²SCAN+rVV10": 0.56, "optB88-vdW": 0.54, "RPBE": 0.34}, {"member": "Mo(321)", "rev-vdW-DF2": 0.7, "r²SCAN+rVV10": 0.69, "optB88-vdW": 0.76, "RPBE": 0.71}, {"member": "Ni(111)", "rev-vdW-DF2": 0.24, "r²SCAN+rVV10": 0.16, "optB88-vdW": 0.25, "RPBE": 0.3}, {"member": "Pt(111)", "rev-vdW-DF2": 0.12, "r²SCAN+rVV10": 0.13, "optB88-vdW": 0.19, "RPBE": 0.17}, {"member": "Rh(100)", "rev-vdW-DF2": -0.25, "r²SCAN+rVV10": -0.3, "optB88-vdW": -0.14, "RPBE": -0.21}, {"member": "Rh(111)", "rev-vdW-DF2": 0.1, "r²SCAN+rVV10": 0.05, "optB88-vdW": 0.13, "RPBE": 0.16}, {"member": "Rh(211)", "rev-vdW-DF2": -0.19, "r²SCAN+rVV10": -0.23, "optB88-vdW": -0.2, "RPBE": -0.17}, {"member": "Ru(0001)", "rev-vdW-DF2": 0.54, "r²SCAN+rVV10": 0.57, "optB88-vdW": 0.57, "RPBE": 0.55}, {"member": "Ru(10-11)", "rev-vdW-DF2": 0.31, "r²SCAN+rVV10": 0.27, "optB88-vdW": 0.34, "RPBE": 0.37}, {"member": "Ru(10-15)", "rev-vdW-DF2": 0.27, "r²SCAN+rVV10": 0.24, "optB88-vdW": 0.37, "RPBE": 0.4}, {"member": "W(110)", "rev-vdW-DF2": 0.86, "r²SCAN+rVV10": 0.89, "optB88-vdW": 0.88, "RPBE": 0.9}], "agreement": {"margin": 0.05, "all methods but RPBE": {"on_each_member's_sign": {"agree": 16, "disagree": 0, "too_close_to_tell": 1}, "on_each_pair's_order": {"agree": 122, "disagree": 1, "too_close_to_tell": 13}}, "all methods": {"on_each_member's_sign": {"agree": 16, "disagree": 0, "too_close_to_tell": 1}, "on_each_pair's_order": {"agree": 117, "disagree": 3, "too_close_to_tell": 16}}, "r²SCAN+rVV10 against rev-vdW-DF2": {"on_each_member's_sign": {"agree": 16, "disagree": 0, "too_close_to_tell": 1}, "on_each_pair's_order": {"agree": 124, "disagree": 0, "too_close_to_tell": 12}, "mean_difference": -0.02, "mean_absolute_difference_as_percent_of_the_mean_size": 8.2, "mean_absolute_difference_in_changes_between_members_as_percent_of_their_mean_size": 8.1}, "optB88-vdW against rev-vdW-DF2": {"on_each_member's_sign": {"agree": 17, "disagree": 0}, "on_each_pair's_order": {"agree": 123, "disagree": 1, "too_close_to_tell": 12}, "mean_difference": 0.0353, "mean_absolute_difference_as_percent_of_the_mean_size": 10.0, "mean_absolute_difference_in_changes_between_members_as_percent_of_their_mean_size": 9.4}, "RPBE against rev-vdW-DF2": {"on_each_member's_sign": {"agree": 17, "disagree": 0}, "on_each_pair's_order": {"agree": 119, "disagree": 2, "too_close_to_tell": 15}, "mean_difference": 0.0324, "mean_absolute_difference_as_percent_of_the_mean_size": 14.9, "mean_absolute_difference_in_changes_between_members_as_percent_of_their_mean_size": 14.2}}}, {"quantity": "the barrier, as the rise from the reactants to the highest of them, the top and the products, in eV", "methods_and_checks": ["Plane-wave PAW DFT. rev-vdW-DF2 made the structures and vibrations, from starts that learned potentials proposed, and r²SCAN+rVV10, optB88-vdW and RPBE are single points on those structures. optB88-vdW is close kin to rev-vdW-DF2, so their agreement shows little, and RPBE has no dispersion, so it binds large fragments too weakly. A star marks what is adsorbed. Each fragment is alone in its cell on a clean face, where a film that grows is crowded and rough. Energies are electronic, with no zero-point energy unless they say so. Against 15 barriers of small molecules on Ru, Rh, Ir and NiAl, derived from measurements (three are those of functionals that match molecular beams, one of them RPBE), the mean absolute error was 0.41 eV (46% of the mean size) in rev-vdW-DF2, 0.50 (55%) in r²SCAN+rVV10, 0.35 (39%) in optB88-vdW and 0.16 (18%) in RPBE. On average rev-vdW-DF2 put the 7 from the gas 0.56 eV (77%) too low, the 5 splittings on the surface 0.29 eV (31%) too low and the 3 recombinations 0.28 eV (22%) too high. In rev-vdW-DF2, 29 differences between them of over 0.2 eV (0.87 on average) were 58% off, and 86% had the right sign. So rev-vdW-DF2 missed our pass mark (0.2 eV and 25%, with differences under 50% off and 85% right in sign). RPBE met it. Trends between faces are barely tested. No measured case had a halogen, a precursor or a large ligand, or was on Mo or a silicide."], "members": [{"member": "Co(0001)", "rev-vdW-DF2": 1.27, "r²SCAN+rVV10": 1.2, "optB88-vdW": 1.34, "RPBE": 1.31}, {"member": "Cu(111)", "rev-vdW-DF2": 1.13, "r²SCAN+rVV10": 1.22, "optB88-vdW": 1.19, "RPBE": 1.17}, {"member": "Ir(100)", "note": "The minimum just before the top, with the reactants side by side, lies 0.11 eV below them apart, so the barrier from there is that much higher.", "rev-vdW-DF2": 0.77, "r²SCAN+rVV10": 0.83, "optB88-vdW": 0.83, "RPBE": 0.87}, {"member": "Ir(111)", "rev-vdW-DF2": 1.38, "r²SCAN+rVV10": 1.47, "optB88-vdW": 1.44, "RPBE": 1.45}, {"member": "Ir(211)", "rev-vdW-DF2": 1.49, "r²SCAN+rVV10": 1.57, "optB88-vdW": 1.53, "RPBE": 1.5}, {"member": "Mo(110)", "rev-vdW-DF2": 1.38, "r²SCAN+rVV10": 1.44, "optB88-vdW": 1.45, "RPBE": 1.44}, {"member": "Mo(111)", "rev-vdW-DF2": 1.06, "r²SCAN+rVV10": 1.12, "optB88-vdW": 1.12, "RPBE": 0.98}, {"member": "Mo(321)", "rev-vdW-DF2": 1.42, "r²SCAN+rVV10": 1.5, "optB88-vdW": 1.46, "RPBE": 1.33}, {"member": "Ni(111)", "rev-vdW-DF2": 1.29, "r²SCAN+rVV10": 1.25, "optB88-vdW": 1.35, "RPBE": 1.34}, {"member": "Pt(111)", "rev-vdW-DF2": 1.46, "r²SCAN+rVV10": 1.6, "optB88-vdW": 1.54, "RPBE": 1.55}, {"member": "Rh(100)", "rev-vdW-DF2": 0.95, "r²SCAN+rVV10": 1.05, "optB88-vdW": 1.0, "RPBE": 0.98}, {"member": "Rh(111)", "rev-vdW-DF2": 1.31, "r²SCAN+rVV10": 1.38, "optB88-vdW": 1.37, "RPBE": 1.37}, {"member": "Rh(211)", "rev-vdW-DF2": 1.13, "r²SCAN+rVV10": 1.12, "optB88-vdW": 1.23, "RPBE": 1.44}, {"member": "Ru(0001)", "rev-vdW-DF2": 1.5, "r²SCAN+rVV10": 1.58, "optB88-vdW": 1.56, "RPBE": 1.52}, {"member": "Ru(10-11)", "rev-vdW-DF2": 1.37, "r²SCAN+rVV10": 1.44, "optB88-vdW": 1.4, "RPBE": 1.44}, {"member": "Ru(10-15)", "rev-vdW-DF2": 1.43, "r²SCAN+rVV10": 1.52, "optB88-vdW": 1.53, "RPBE": 1.7}, {"member": "W(110)", "rev-vdW-DF2": 1.4, "r²SCAN+rVV10": 1.47, "optB88-vdW": 1.46, "RPBE": 1.45}], "agreement": {"margin": 0.05, "all methods but RPBE": {"on_each_member's_sign": {"agree": 17, "disagree": 0}, "on_each_pair's_order": {"agree": 106, "disagree": 0, "too_close_to_tell": 30}}, "all methods": {"on_each_member's_sign": {"agree": 17, "disagree": 0}, "on_each_pair's_order": {"agree": 92, "disagree": 10, "too_close_to_tell": 34}}, "r²SCAN+rVV10 against rev-vdW-DF2": {"on_each_member's_sign": {"agree": 17, "disagree": 0}, "on_each_pair's_order": {"agree": 109, "disagree": 0, "too_close_to_tell": 27}, "mean_difference": 0.06, "mean_absolute_difference_as_percent_of_the_mean_size": 5.8, "mean_absolute_difference_in_changes_between_members_as_percent_of_their_mean_size": 23.6}, "optB88-vdW against rev-vdW-DF2": {"on_each_member's_sign": {"agree": 17, "disagree": 0}, "on_each_pair's_order": {"agree": 109, "disagree": 0, "too_close_to_tell": 27}, "mean_difference": 0.0624, "mean_absolute_difference_as_percent_of_the_mean_size": 4.9, "mean_absolute_difference_in_changes_between_members_as_percent_of_their_mean_size": 8.9}, "RPBE against rev-vdW-DF2": {"on_each_member's_sign": {"agree": 17, "disagree": 0}, "on_each_pair's_order": {"agree": 97, "disagree": 6, "too_close_to_tell": 33}, "mean_difference": 0.0647, "mean_absolute_difference_as_percent_of_the_mean_size": 6.6, "mean_absolute_difference_in_changes_between_members_as_percent_of_their_mean_size": 44.6}}}]}